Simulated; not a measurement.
{"formula": "NbIrGe", "space_group": "F-43m", "property": "Seebeck coefficient against doping and temperature", "of": {"carriers": "holes"}, "method": {"name": "Boltzmann equation at a constant relaxation time, on r²SCAN's bands with spin–orbit coupling", "program": "The DFT code and BoltzTraP2 26.3.1", "known_error": "In our tests on 18 doped crystals with gaps under 1 eV in r²SCAN, it missed 76 measured coefficients by 24 μV/K in the median, and nine in ten by under 100."}, "notes": ["BoltzTraP2 interpolated the bands from 150 k-points that symmetry leaves distinct, and misses further points near the edges by about 1 meV.", "In an intermetallic compound of a transition metal, HSE06 can make the gap far too wide.", "Each mass is that of one parabolic band with as many holes and the same conductivity or Seebeck coefficient. Those are of the holes alone, and count the undoped crystal's own among them.", "While one sign of carrier conducts, the coefficient depends on how the relaxation time changes with energy, and not on its length. The second set of values has scattering in proportion to the density of states, which in doped crystals missed measurements by more, nearly always falling short, and sometimes had the wrong sign.", "Doping only moves the Fermi level in the static crystal's bands, which is crude at 10²¹ per cm³. Phonon drag and polarons are left out, and whether the crystal can be so doped or so heated isn't calculated.", "The remaining notes are on the crystal's structure and ground state.", "In an intermetallic compound, boride, carbide or silicide of a transition metal, the gap in r²SCAN can be too wide as well as too narrow."], "caution": "Some of these results are doubtful; see the notes after them.", "values": {"net_doping_per_cm3": [1e+18, 1e+19, 1e+20, 1e+21], "seebeck_coefficient_microvolt_per_K": {"300 K": [622, 425, 237, 103], "600 K": [736, 546, 351, 177], "900 K": [18, 565, 415, 228]}, "seebeck_coefficient_with_scattering_by_density_of_states_microvolt_per_K": {"300 K": [553, 356, 171, 53], "600 K": [584, 458, 265, 103], "900 K": [-460, 170, 321, 146]}, "conductivity_over_relaxation_time_1e18_per_ohm_m_s": {"300 K": [0.03, 0.3, 3.0, 32], "600 K": [0.031, 0.31, 3.1, 32], "900 K": [0.11, 0.32, 3.0, 30]}, "undoped_seebeck_coefficient_microvolt_per_K": {"600 K": -344, "900 K": -213}, "undoped_seebeck_coefficient_with_scattering_by_density_of_states_microvolt_per_K": {"600 K": -690, "900 K": -469}, "undoped_conductivity_over_relaxation_time_1e18_per_ohm_m_s": {"600 K": 0.0048, "900 K": 0.13}, "undoped_carriers_of_each_sign_per_cm3": {"600 K": 3.8e+16, "900 K": 1.1e+18}, "fermi_level_below_the_valence_band_top_eV": {"300 K": [-0.12, -0.06, 0.01, 0.13], "600 K": [-0.3, -0.18, -0.06, 0.1], "900 K": [-0.47, -0.33, -0.15, 0.05]}, "conductivity_mass_in_electron_masses": {"300 K": [0.93, 0.93, 0.93, 0.88], "600 K": [0.91, 0.9, 0.9, 0.89], "900 K": [0.93, 0.93, 0.93, 0.95]}, "seebeck_mass_in_electron_masses": {"300 K": [2.7, 2.7, 2.8, 3.7], "600 K": [3.5, 3.5, 3.5, 3.9], "900 K": [3.9, 3.9, 3.9, 4.1]}, "highest_power_factor_over_relaxation_time_1e10_W_per_m_K2_s": {"300 K": 34, "600 K": 99, "900 K": 160}, "doping_at_that_power_factor_per_cm3": {"300 K": 1e+21, "600 K": 1e+21, "900 K": 1e+21}, "seebeck_coefficient_at_that_power_factor_microvolt_per_K": {"300 K": 103, "600 K": 177, "900 K": 228}, "gap_of_these_bands_eV": 0.82}, "structure": {"cell": {"a": 5.987}, "sites": [["Nb", "4a", 0, 0, 0], ["Ir", "4c", 0.25, 0.25, 0.25], ["Ge", "4b", 0.5, 0.5, 0.5]], "relaxed_in": "r²SCAN", "starting_structure": "a calculated one from the Alexandria database"}, "ground_state": {"method": "r²SCAN", "program": "dft", "energy_above_hull_meV_per_atom": 0, "magnetic_order": "none"}, "notes_on_the_results": {"notes": ["The undoped crystal's own electrons and holes change the coefficient by 10 μV/K or more up to 10¹⁹ per cm³ at 900 K, and the second set's often at heavier doping and lower temperature too. Those values hang on the gap, and on giving electrons and holes the same relaxation time. HSE06 gives these bands a gap of 1.27 eV.", "The bands have a gap of 0.82 eV, against a gap of 0.85 eV without spin–orbit coupling.", "Within 0.3 eV of their top, the valence bands have maxima at L (4 valleys), at L (4 valleys, 0.08 eV lower), at W (6 valleys, in one spin–orbit branch, 0.09 eV lower), at W (6 valleys, in one spin–orbit branch, 0.15 eV lower) and further off at other points. Valleys with a barrier of under 15 meV between them count as one. Where the coupling parts the spins, a valley that is named for a point may lie beside it.", "The undoped values hang on the gap, and the coefficient above all on the assumption that electrons and holes have the same relaxation time. At 600 K they hold only for a perfect crystal, since a real one's defects can outnumber so few carriers. At 300 K the gap is too wide for the sums to give them.", "The highest power factor is sought among the dopings of 10¹⁷ to 10²¹ per cm³ that give the coefficient the carriers' own sign, and leave the Fermi level within 0.5 eV of the gap. At 300, 600 and 900 K it is still rising at one of those limits."]}, "run_times": {"this_property": ["r²SCAN+SOC single point with band energies, 3 runs (3 atoms, 7×7×7 k-mesh): from 17 s (bands at 45 k-points) to 28 s (bands at 110 k-points) on 4 vCPUs (Intel Xeon), summing to 65 s.", "BoltzTraP2, band interpolation and Boltzmann transport (3 atoms, 10 bands, 150 irreducible k-points): 12 s on 4 vCPUs (AMD EPYC).", "BoltzTraP2, band interpolation and search for valleys (3 atoms, 10 bands, 150 irreducible k-points): 7 s on 4 vCPUs (AMD EPYC).", "Together these used 5.6 vCPU-minutes."]}}